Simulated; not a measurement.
{"formula": "GaAlF6", "space_group": "R-3", "property": "point defect", "of": {"defect": "V on Ga's site"}, "method": {"name": "DD-RSH-CAM supercell at one k-point, with the atoms held where r²SCAN left them after a search in PBEsol, and corrected for its size", "program": "Our DFT code for the hybrid's energies, with VASP 6.6.1 for the search and the defect's orbitals, our DFT code for the band gap and the permittivities, and pydefect 0.10.1 for the correction", "known_error": "Only four levels of V to Ni in semiconductors were checked, which were 0.5 eV from measured ones on average and up to 1.2. Those checks against measurement, and any on this hybrid's levels in the notes, took its energies from VASP, and weren't repeated with our DFT code's, which are used here."}, "notes": ["Charges from +2 to −2 were calculated, in a supercell of 64 atoms whose images lie 9.8 Å apart. There, at one mean-value k-point, away from Γ, VASP relaxed 23 defect structures with PBEsol, and then, with r²SCAN, the best at each charge that the defect held. A relaxation stops, often at its first step in the second functional, once it is predicted to gain under 4 meV more in the first or 8 meV in the second, and that gain is counted. One that runs out of steps may have up to 50 meV left. The size correction (after Kumagai and Oba) uses a static permittivity of 5.2 to 5.7 by axis.", "Where V has a partly filled d or f shell, its levels are less sure, since its structures and spins come from semilocal functionals, and a hybrid too can misplace such a shell.", "Only the nearest neighbours are listed, so longer bonds may be left out.", "In our tests on seven alkali halides, DD-RSH-CAM's gap was within 0.45 eV of the measured one in five, and 0.8 and 1.3 eV too wide in the two fluorides. So this gap may be too wide, and levels may lie nearer one edge or both than is given.", "The remaining notes are on the crystal's structure and ground state.", "The gap of a halide in r²SCAN is typically 25 to 35% too narrow, by our tests."], "caution": "Some of these results are doubtful; see the notes after them.", "structure": {"cell": {"a": 4.903, "c": 12.792}, "sites": [["Ga", "3a", 0, 0, 0], ["Al", "3b", 0, 0, 0.5], ["F", "18f", 0.0082, 0.3986, 0.2481]], "relaxed_in": "r²SCAN", "starting_structure": "a calculated one from the Alexandria database"}, "values": {"host_band_gap_eV": 13.65, "stable_charges": [2, 1, 0, -1], "transition_levels": [{"charges": "+2/+1", "above_valence_band_eV": 2.52, "below_conduction_band_eV": 11.13}, {"charges": "+1/0", "above_valence_band_eV": 5.46, "below_conduction_band_eV": 8.19}, {"charges": "0/-1", "above_valence_band_eV": 10.33, "below_conduction_band_eV": 3.32}]}, "ground_state": {"method": "r²SCAN", "program": "our DFT code", "energy_above_hull_meV_per_atom": 4, "magnetic_order": "none"}, "notes_on_the_results": {"notes": ["VASP then ran DD-RSH-CAM on four of the defect's structures and on the perfect cell, with the atoms held. Those are the states that were stable in r²SCAN or might become so, with any other spin that lay lowest in PBEsol but that neither of the two could hold, and the hybrid hasn't tested any other charge. The valence-band top is the perfect cell's highest level, moved by r²SCAN's step from its k-point to the true top, and the gap of 13.6 eV is DD-RSH-CAM's by our DFT code. DD-RSH-CAM's share of exact exchange falls from 100% at short range to 48% at long range, which is the inverse of the crystal's electronic permittivity, and is half way between at 0.3 Å. Our DFT code then ran each of VASP's DD-RSH-CAM supercells again, with its own PAW files, starting from VASP's spins, and sought no other spin. The hybrid's energies and forces, the potentials for its size corrections and the perfect cell's levels are all our DFT code's. VASP's runs give only the shapes and heights of the defect's orbitals, which decide whether a state counts, and the atoms' shares of the spin.", "As the Fermi level rises through the gap, the defect's charge goes from +2 to +1, then 0, then −1. (+2/+1) lies 2.52 eV above the valence-band top and 11.13 eV below the conduction-band bottom. (+1/0) lies 5.46 eV above the valence-band top and 8.19 eV below the conduction-band bottom. (0/−1) lies 10.33 eV above the valence-band top and 3.32 eV below the conduction-band bottom.", "At a charge of +2, it has 6 F at 1.80 Å, where Ga had 6 F at 1.89 Å. At a charge of +1, with one unpaired electron and 97% of the atoms' spin on one V, it has 6 F at 1.84 to 1.87 Å, where Ga had 6 F at 1.89 Å. At a charge of 0, with two unpaired electrons and 98% of the atoms' spin on one V, it has 6 F at 1.94 Å, where Ga had 6 F at 1.89 Å. At a charge of −1, with three unpaired electrons and 99% of the atoms' spin on one V, it has 6 F at 2.04 Å, where Ga had 6 F at 1.89 Å.", "At a charge of +2, DD-RSH-CAM leaves a force of 1.9 eV/Å, net of any in the perfect cell, on an atom, so that state might gain up to some tenths of an eV by relaxing."]}, "run_times": {"this_property": ["Our DFT code, r²SCAN DFPT permittivity and Born charges with their ground state (8 atoms, 100 k-points, further k-points of its own for the field's response): 11 s on 4 vCPUs (AMD EPYC).", "Our DFT code, RPA@r²SCAN dielectric matrix at one q-point with its ground state (8 atoms, 9 k-points, 797 empty bands, 150 eV screening cutoff): 22 s on 4 vCPUs (Intel Xeon).", "Our DFT code, DD-RSH-CAM single point (8 atoms, 4×4×4 k-mesh): 10 s on 16 vCPUs (AMD EPYC).", "Our DFT code, DD-RSH-CAM's screened stand-in single point with band energies (8 atoms, 4×4×4 k-mesh, bands at 1 k-point): 13 s on 16 vCPUs (AMD EPYC).", "Our DFT code, r²SCAN single point (8 atoms, 100 k-points): 5 s on 4 vCPUs (AMD EPYC).", "Our DFT code, HSE06 single point with band energies (8 atoms, 4×4×4 k-mesh, bands at 1 k-point): 15 s on 16 vCPUs (AMD EPYC).", "Our DFT code, r²SCAN single point with band energies (8 atoms, 6×6×6 k-mesh, bands at 4 k-points): 6 s on 4 vCPUs (AMD EPYC).", "Our DFT code, r²SCAN DFPT Γ-point phonons, permittivity and Born charges with their ground state (8 atoms, 100 k-points, further k-points of its own for the field's response): 11 s on 16 vCPUs (AMD EPYC).", "pydefect, finite-size charge corrections, 27 runs: 1 to 3 s each on 4 vCPUs, summing to 58 s.", "Our DFT code, DD-RSH-CAM single point of a supercell, 5 runs (64 atoms, 1 k-point): from 98 s to 15 min (spin-polarised) on 4 vCPUs (Intel Xeon), summing to 29 min.", "Its runs, timed or not, include those on the perfect crystal, and the semilocal search for the defect's structures."]}}